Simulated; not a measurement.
{"formula": "CsBiCdBr6", "space_group": "P312", "property": "band gap", "method": {"name": "HSE06, without phonons or spin–orbit coupling, but for the values that name the coupling", "program": "dft", "known_error": "In our tests on 56 compounds of Tl, Pb or Bi, HSE06 without spin–orbit coupling missed the measured gap by 0.5 eV on average, and was usually too wide."}, "notes": ["HSE06's band edges were sought on its k-mesh, at points where the ground state's bands lie at or near their edges, and where its own levels pointed to a narrower gap. So a place that symmetry doesn't fix is usually taken from those bands, and is only rough.", "The change that spin–orbit coupling makes to the gap is from HSE06 made self-consistent with it.", "In our tests on 16 gaps under 4 eV, HSE06 with the coupling was 0.2 eV narrower than measured on average, and it can be 1 eV narrower in an ionic crystal.", "Coordinates of k are in the reciprocal axes of the conventional cell."], "structure": {"cell": {"a": 7.261, "c": 7.94}, "sites": [["Cs", "1a", 0, 0, 0], ["Bi", "1d", "1/3", "2/3", 0.5], ["Cd", "1f", "2/3", "1/3", 0.5], ["Br", "6l", 0.3758, 0.0096, 0.7069]], "relaxed_in": "r²SCAN+rVV10", "starting_structure": "a calculated one from the Alexandria database"}, "values": {"band_gap_eV": 4.4, "gap_type": "indirect, but nearly direct", "valence_top_at": "H", "conduction_bottom_at": "near k = (0.33, 0.33, 0.24)", "least_direct_gap_eV": 4.42, "least_direct_gap_at": "near k = (0.33, 0.33, 0.24)", "band_gap_with_spin_orbit_eV": 3.24, "least_direct_gap_with_spin_orbit_eV": 3.26}, "ground_state": {"method": "r²SCAN+rVV10", "program": "dft", "energy_above_hull_meV_per_atom": 46, "band_gap_eV": 3.91, "band_gap_with_spin_orbit_eV": 2.79, "magnetic_order": "none"}, "notes_on_the_results": {"notes": ["At their nearest, the two edges' k-points lie 0.20 Å⁻¹ apart."]}, "run_times": {"this_property": ["HSE06 single point with band energies, 2 runs (9 atoms): 14 s (12 k-points, bands at 2 k-points) and 17 s (3×3×3 k-mesh, bands at 5 k-points) on 16 vCPUs (AMD EPYC).", "HSE06+SOC single point with band energies (9 atoms, 12 k-points, bands at 2 k-points): 82 s on 16 vCPUs (AMD EPYC).", "Together these used 30 vCPU-minutes."]}}